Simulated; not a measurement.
{"formula": "BiMnO3", "space_group": "C2/c", "property": "the electronic and static permittivities, Born charges and optical vibrations at Γ", "method": {"name": "the dielectric response, starting from the crystal as relaxed in r²SCAN+U (U = 1.7 eV on Mn)", "program": "our DFT code", "run_in": "r²SCAN+U, with PBEsol+U's ε∞", "by_quantity": ["birefringence: PBEsol+U, on the structure from r²SCAN+U, of the electrons alone, at long wavelengths; in size", "electronic permittivity: PBEsol+U, on the structure from r²SCAN+U", "refractive index: PBEsol+U, on the structure from r²SCAN+U, of the electrons alone, at long wavelengths"], "in_general": "Perturbation theory gives the electronic permittivity and, except in most magnets, the Born charges. Where it can't take the ground state's functional, another stands in. Harmonic vibrations give the ions' part. Against measurements, r²SCAN's electronic permittivity was typically 5% off (HSE06's 2%), at worst 31% high or 66% low, and the top frequency 3%. Across 120 crystals, r²SCAN's static permittivity was typically 4% off below 20, and 21% above. Our DFT code gives the electrons' response and force constants. A repeat uses VASP. Our own scripts take slopes where runs give only forces or Berry phases, impose symmetry and sum rules, find the modes, and apply Gonze and Lee's formulas."}, "caution": "Some of these results are doubtful; see the notes after them.", "values": {"electronic_permittivity": "11.38 (in PBEsol+U, on the structure from r²SCAN+U)", "static_permittivity": 41.5, "refractive_index": "3.374 (in PBEsol+U, on the structure from r²SCAN+U)", "birefringence": "0.244 (in PBEsol+U, on the structure from r²SCAN+U)", "lowest_optical_vibration_at_Γ_in_cm⁻¹": "46 (in r²SCAN+U)", "highest_vibration_at_Γ_without_the_longitudinal_shift_in_cm⁻¹": "588 (in r²SCAN+U)", "highest_vibration_at_Γ_with_the_longitudinal_shift_in_cm⁻¹": 607}, "structure": {"cell": {"a": 9.582, "b": 5.634, "c": 9.891, "beta": 110.74}, "sites": [["Bi", "8f", 0.1366, 0.2163, 0.626], ["Mn", "4c", 0.25, 0.25, 0], ["Mn", "4e", 0, 0.2131, 0.25], ["O", "8f", 0.0981, 0.173, 0.0813], ["O", "8f", 0.1465, 0.4323, 0.3685], ["O", "8f", 0.147, 0.0455, 0.8358]], "relaxed_in": "r²SCAN+U (U = 1.7 eV on Mn)", "starting_structure": "a calculated one from the Materials Project"}, "notes_on_the_results": {"notes": ["Our DFT code calculated the vibrations at Γ and the Born charges in r²SCAN+U, from the forces and the Berry phases with atoms moved, for the relaxed crystal, in its magnetic order. Perturbation theory here doesn't take that functional with spin, so the electronic permittivity is PBEsol+U's, on the same structure. HSE06 gave no electronic permittivity. The response to a field didn't converge with the k-points of our usual mesh, and no finer one was run. So PBEsol stood in, with a U of 3.9 eV on Mn. In our tests PBEsol+U's value was 8 to 34% above HSE06's in seven magnets, so it doesn't compare well with another crystal's in HSE06.", "Electronic permittivity ε∞, with the ions held: 10.57 along b, and from 11.37 to 12.21 in the plane of a and c, with a mean of 11.38. Well below the gap and above the vibrations, the mean gives a refractive index of 3.374, and the birefringence is 0.244.", "Born charges in e, as means over directions: Bi +4.58 (principal values +3.91, +4.60 and +5.24), Mn1 +3.45 (principal values +2.21, +3.47 and +4.67), Mn2 +3.56 (principal values +2.56, +3.16 and +4.96), O1 −2.70 (principal values −3.40, −3.04 and −1.67), O2 −2.55 (principal values −3.68, −2.28 and −1.69), O3 −2.83 (principal values −3.88, −2.72 and −1.90).", "Static permittivity, with the ions free and the cell held: 32.2 along b, and from 40.8 to 51.6 in the plane of a and c, with a mean of 41.5. Of the 30.1 that the ions add to the mean, 8.36 comes from the vibration at 88 cm⁻¹ (kinetic energy 58% O, 24% Bi and 18% Mn), 4.27 from that at 139 cm⁻¹ (37% Mn, 34% Bi and 29% O) and 3.90 from that at 105 cm⁻¹ (56% O, 27% Mn and 17% Bi). The lowest vibration that adds 0.1 or more is at 73 cm⁻¹ (93% Bi), and adds 0.56. The polar vibrations' mean frequency, weighted by what each adds and taken over inverse squares, is 113 cm⁻¹.", "Optical vibrations at Γ, without the longitudinal shift, run from 46 to 588 cm⁻¹, and number 57. The lowest one's kinetic energy is 78% Bi and 15% O, and the highest one's 87% O and 12% Mn. With the field that a long polar wave brings, the highest frequency in any direction is 607 cm⁻¹.", "For comparison, the crystal was relaxed again and calculated wholly in PBEsol, with a U of 3.9 eV on Mn. Its volume there is 1.0% smaller. That gives a mean electronic permittivity of 11.79 and a static one of 46.7, with the lowest vibration at 46 cm⁻¹."], "on_the_method": {"caveats": ["Our DFT code calculated the vibrations at Γ and the Born charges in r²SCAN+U, from the forces and the Berry phases with atoms moved, for the relaxed crystal, in its magnetic order. Perturbation theory here doesn't take that functional with spin, so the electronic permittivity is PBEsol+U's, on the same structure. HSE06 gave no electronic permittivity. The response to a field didn't converge with the k-points of our usual mesh, and no finer one was run. So PBEsol stood in, with a U of 3.9 eV on Mn. In our tests PBEsol+U's value was 8 to 34% above HSE06's in seven magnets, so it doesn't compare well with another crystal's in HSE06."]}}, "run_times": {"this_calculation": ["Our DFT code, r²SCAN+U finite-difference Γ-point phonons with their ground state (20 atoms, 160 k-points, spin-polarised): 43 min on 16 vCPUs (Intel Xeon).", "Our DFT code, r²SCAN+U single point with Berry-phase polarisation, 31 runs (20 atoms, 7×7×7 k-mesh, spin-polarised): 2.4 to 11 min each on 16 vCPUs, summing to 3.8 h.", "Our DFT code, HSE06 single point (20 atoms, 32 k-points, spin-polarised): 2.8 min on 16 vCPUs (AMD EPYC).", "Our DFT code, HSE06 DFPT permittivity and Born charges with their ground state (20 atoms, 32 k-points, spin-polarised): 30 min on 32 vCPUs (Intel Xeon).", "Our DFT code, PBEsol+U single point, 6 runs (20 atoms, spin-polarised): from 10 s (24 k-points, light settings) to 15 s (32 k-points) on 4 vCPUs (Intel Xeon), summing to 70 s.", "Our DFT code, PBEsol+U single point, 3 runs (20 atoms, spin-polarised): from 9 s to 29 s (both of those: 160 k-points) on 16 vCPUs (AMD EPYC), summing to 57 s.", "Our DFT code, PBEsol+U search for the lowest filling of the orbitals, 3 runs (20 atoms, 15 k-points, spin-polarised, light settings): 10 to 13 s each on 4 vCPUs (Intel Xeon), summing to 35 s.", "Our DFT code, PBEsol+U single point with band energies, 6 runs (20 atoms, 160 k-points, spin-polarised): from 13 s (bands at 47 k-points) to 38 s (bands at 73 k-points) on 16 vCPUs, summing to 2.5 min.", "Our DFT code, PBEsol+U DFPT permittivity and Born charges with their ground state, 3 runs (20 atoms, spin-polarised): from 6.6 min (160 k-points, 1,280-point k-mesh for the field's response in a reduced basis) to 26 min (720 k-points, 2,048-point k-mesh for the field's response in a reduced basis) on 32 vCPUs (AMD EPYC), summing to 58 min.", "Our DFT code, PBEsol+U relaxation (20 atoms, 75 k-points, spin-polarised, 7 steps): 14 s on 16 vCPUs (AMD EPYC).", "Our DFT code, PBEsol+U DFPT Γ-point phonons, permittivity and Born charges with their ground state (20 atoms, 160 k-points, 1,280-point k-mesh for the field's response in a reduced basis, spin-polarised): 19 min on 32 vCPUs (AMD EPYC).", "Together these used 131 vCPU-hours."]}}